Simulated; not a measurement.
{"formula": "Sc5Fe2Cu", "space_group": "I4/mcm", "property": "magnetocrystalline anisotropy and orbital moments", "method": {"name": "r²SCAN with spin–orbit coupling, in the projected form, by second variation, summed by tetrahedra, without the spins' canting", "program": "dft", "known_error": "On 20 ferromagnetic metals in our tests, given their measured structures and orders, it had the measured easy direction for 16 and the anisotropy constant within a factor of two for 10, but another order can reverse its sign. r²SCAN has no unique form for spins that can tilt. On 60 random magnets with small cells, in the DFT code but with smearing, older PAW data and coarser k-meshes, the spin–orbit part in its multicollinear form, which we trust less, differed from the projected form's by a median of 21%, and had the other sign for 6."}, "notes": ["The anisotropy is for 0 K, and includes the dipolar energy. We haven't tested the orbital moments against measurements.", "An element's sites are numbered as they come in the structure.", "The remaining notes are on the crystal's structure and ground state.", "r²SCAN puts the magnetic metals Cr, Fe and Co too low in energy beside many of their compounds, so one that has been made can seem unstable, most of all where that element is among its competing phases.", "r²SCAN can give a metal moments that are too large, or that the real one lacks, and can choose the wrong order."], "caution": "The crystal's structure or ground state is in some doubt; see the notes after the results.", "values": {"anisotropy_constant_MJ_per_m3": 0.02, "anisotropy_energy_meV_per_magnetic_atom": 0.0099, "easy_axis": "c", "direction_is_clear_of_the_k_point_error": true, "spin_magnetisation_T": 0.11, "orbital_moments_μB": {"spins along c": {"Sc1": -0.004, "Sc2": 0.0, "Fe": 0.044, "Cu": 0.001}, "spins along a": {"Sc1": 0.0, "Sc2": -0.003, "Fe": 0.046, "Cu": 0.002}}}, "structure": {"cell": {"a": 6.782, "c": 13.517}, "sites": [["Sc", "4c", 0, 0, 0], ["Sc", "16l", 0.1747, 0.6747, 0.145], ["Fe", "8h", 0.3837, 0.8837, 0], ["Cu", "4a", 0, 0, 0.25]], "relaxed_in": "r²SCAN", "starting_structure": "a guess, made by putting other elements into a known structure and scaling its cell"}, "ground_state": {"method": "r²SCAN", "program": "dft", "energy_above_hull_meV_per_atom": 109, "magnetic_order": "ferromagnetic", "kind_of_order_is_decided_in_this_method": false}, "notes_on_the_results": {"notes": ["Spin–orbit coupling is added to the collinear state by second variation. In r²SCAN the spin moments within atomic spheres are Sc1 −0.29, Sc2 −0.31, Fe 2.23, Cu −0.03 μB. The magnetic atoms are taken to be those of Fe.", "The easy axis is c. Spins at right angles to it, along a, cost 0.0099 meV per magnetic atom more, so K = 0.0203 MJ/m³, to within about 0.0030 from the k-points and how they are summed.", "In meV per magnetic atom, the energy along a less that along c is made of +0.043 from spin–orbit coupling in second variation with smearing, +0.003 from removing the smearing and −0.036 from the dipolar fields between the atoms (without a sample's shape). Half the change in each element's spin–orbit energy is Sc +0.006, Fe +0.043, Cu −0.008. That splits what two elements cause together equally between them, and would add up to the first part if second order were exact.", "Orbital moments are means over a site's atoms, projected on orthogonalised (Löwdin) atomic orbitals, in second variation, and positive where parallel to the atom's spin.", "The anisotropy field 2|K|/M would be 0.45 T and the hardness 1.41, but no field, magnetic hardness or energy product is given as a value where μ₀M is under 0.2 T.", "The dipolar part is summed over the spin density of the run without spin–orbit coupling. It leaves out each atom's field on itself, taking an atom to be all the points that lie nearest to it. With touching spheres as the atoms, it would be −0.042 meV per magnetic atom, in place of −0.036.", "In its projected form, r²SCAN sees the spin density only along the direction that is being tested, so a tilt of the spins away from that direction has no exchange field. Symmetry lets the spins cant when they lie along some of these directions. The projected form leaves out the energy of that canting, which can exceed the whole anisotropy, and reverse its sign.", "The finest k-mesh has 1,176 points. The directions' energies are summed on it by tetrahedra, which have no smearing but converge more slowly with the k-mesh. The density, the spin and orbital moments and the elements' shares have a Gaussian smearing of 0.1 eV. The PAW data and the cutoff, of 561 eV, are the defaults of the DFT code.", "The remaining notes are on the crystal's structure and ground state.", "The magnetic order is undecided, since the lowest states are too close to rank with confidence."]}, "run_times": {"this_property": ["r²SCAN single point (16 atoms, 147 k-points, spin-polarised): 72 s on 4 vCPUs (Intel Xeon).", "NumPy and SciPy, dipolar sum over the spin density: 17 s on 4 vCPUs (Intel Xeon).", "r²SCAN single point with force-theorem magnetic anisotropy, continued from the converged state (16 atoms, 147 k-points, 1,176-point k-mesh for the non-self-consistent bands, spin-polarised): 8.6 min on 4 vCPUs (Intel Xeon).", "Together these used 40 vCPU-minutes."]}}